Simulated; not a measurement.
{"formula": "Ca2Ag7", "space_group": "Cmcm", "property": "optical response and colour of a metal", "method": {"name": "r²SCAN", "program": "dft", "known_error": "In our tests on 21 metals, its reflectance near 633 nm missed the measured one by 4 percentage points in the median, but by 19 to 28 in copper, TiN and AuAl₂, and in an earlier test by 38 in VN."}, "notes": ["The spectrum is that of independent particles, without local fields or spin–orbit coupling. The free electrons' damping isn't calculated, but taken as 0.1 eV. The transitions between bands are smeared by 0.1 eV, and their lifetimes, which would smooth peaks and dips, are left out.", "A reflectance is a flat surface's at normal incidence, and the colour is that of its mirror reflection in daylight. They and ε are means over polarisations. The film is free-standing and has that mean ε, and the sunlight is AM1.5G. The sphere is far smaller than the wavelength, and a value for a range is a mean over photon energy.", "r²SCAN puts the filled d bands of Ag too high, so any transitions from them begin too low, in a true metal by some tenths of an eV.", "The lowest plasmon is taken as the first energy at which ε₁ rises through zero with an ε₂ under 2, or under 5 if that zero is sharp. The strongest peak of energy loss can lie far higher. Over 8 eV ε₁ often grazes zero, so the plasmon can be many eV wide, and another zero could have counted. Its energy hasn't been tested against measurement."], "values": {"unscreened_plasma_energy_of_free_electrons_eV": 4.7, "least_unscreened_plasma_energy_over_polarisations_eV": 4.45, "polarisation_of_plasmon_and_onset": "along c", "lowest_plasmon_eV": 8.51, "interband_onset_eV": null, "reflectance_percent": {"450 nm": 69, "550 nm": 81, "633 nm": 83, "650 nm": 84}, "permittivity_at_633_nm": {"ε1": -15, "ε2": 6.2}, "interband_ε2": {"0.5 eV": 132, "0.75 eV": 54, "1 eV": 35, "1.25 eV": 21, "1.5 eV": 13, "2 eV": 5.6, "3 eV": 2.6, "5 eV": 4.1}, "plasmonic_quality_−ε1/ε2_at_633_nm": 2.4, "colour_CIELAB": {"L*": 92, "a*": -2, "b*": 9, "C*": 9}, "sunlight_absorbed_by_an_opaque_piece_percent": 20, "daylight_through_a_10_nm_film_percent": 49, "width_of_hyperbolic_range_eV": 0.0, "absorption_of_a_small_sphere_in_water_um2_per_um3": {"400 to 700 nm": 44, "700 to 1350 nm": 2.5}, "mean_interband_ε2_from_800_to_2500_nm": 42}, "structure": {"cell": {"a": 9.471, "b": 5.522, "c": 14.081}, "sites": [["Ca", "8f", 0, 0.1779, 0.1143], ["Ag", "4c", 0, 0.671, 0.25], ["Ag", "8g", 0.249, 0.9212, 0.25], ["Ag", "16h", 0.165, 0.3301, 0.5764]], "relaxed_in": "r²SCAN", "starting_structure": "a calculated one from the Materials Project"}, "ground_state": {"method": "r²SCAN", "program": "dft", "energy_above_hull_meV_per_atom": 0, "magnetic_order": "none"}, "notes_on_the_results": {"notes": ["The free electrons' plasma energy is 4.70 eV (4.5 along a, 4.4 along b and 5.1 along c). The plasmon is given for light polarised along c, where the crystal conducts best. With the transitions between bands, the lowest plasmon lies at 8.51 eV, where that polarisation's ε₁ rises through zero and ε₂, with the free electrons' part, is 1.1. By axis, the lowest plasmons are: none under 8 eV (a zero at 3.77 eV is too damped) along a, 3.39 eV along b and none under 8 eV along c.", "Up to 8 eV, the mean ε₂ of the transitions between bands has a local peak of 4.3 at 4.7 eV. For light polarised along c, the ε₂ of the transitions between bands is already over 1 at 0.3 eV, the lowest energy that is looked at, so no onset is given. A clear window, in which it stays under 1 just above the plasmon, is looked for only where the plasmon lies under 5 eV.", "At 633 nm, depending on the polarisation, it reflects 80% along a, 84% along b and 86% along c, a contrast of 7 points by the unrounded values.", "Between 0.5 and 5 eV, a small sphere of it in water absorbs with its most prominent peak at 3.20 eV, where its cross-section for each volume is 124 μm² per μm³ and ε is −3.6 + 1.7i for the polarisation that absorbs most. The sphere's plasmon needs ε₁ near −3.5 and a small ε₂.", "From 3.40 eV to 4.75 eV, ε₁ is negative for one polarisation and positive for another. But to count as hyperbolic it has to be larger in size than ε₂ in both, and no such range is 0.05 eV wide. Within that stretch it comes nearest at 3.59 eV, where ε is −0.35 + 3.6i along a, 0.95 + 3.4i along b and −0.70 + 2.4i along c."]}, "run_times": {"this_property": ["r²SCAN single point with independent-particle optics (18 atoms, 192 k-points, 125 empty bands): 89 min on 16 vCPUs (AMD EPYC)."]}}